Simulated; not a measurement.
{"formula": "AgZnPO4", "space_group": "P2_1/c", "property": "point defect", "of": {"defect": "N on O's site", "site": ["O", "4e", 0.4771, 0.5371, 0.7237]}, "method": {"name": "HSE06 supercell at one k-point, with the atoms held where r²SCAN left them after a search in PBEsol, and corrected for its size", "program": "VASP 6.6.1, with our DFT code for the band gap and the permittivities, and pydefect 0.10.1 for the correction"}, "notes": ["Each charge's spin was chosen at a k-point that splits degenerate levels, and in PBEsol unless another came close there, so a higher one may be the true one. Only the nearest neighbours are listed, so longer bonds may be left out.", "The remaining notes are on the crystal's structure and ground state.", "r²SCAN puts Cu's and Ag's filled d levels too high, so such a compound's gap is typically 0.8 to 1.5 eV too narrow, and can close."], "caution": "Some of these results are doubtful; see the notes after them.", "values": {"host_band_gap_eV": 3.59, "stable_charges": [0, -1], "further_charges_may_be_stable": true, "transition_levels": [{"charges": "0/-1", "above_valence_band_eV": 2.0, "below_conduction_band_eV": 1.6}]}, "structure": {"cell": {"a": 5.119, "b": 10.447, "c": 8.871, "beta": 124.08}, "sites": [["Ag", "4e", 0.1705, 0.1058, 0.4843], ["Zn", "4e", 0.3429, 0.6579, 0.5262], ["P", "4e", 0.3853, 0.1059, 0.2066], ["O", "4e", 0.0709, 0.1221, 0.1905], ["O", "4e", 0.3509, 0.671, 0.1155], ["O", "4e", 0.351, 0.1645, 0.0377], ["O", "4e", 0.4771, 0.5371, 0.7237]], "relaxed_in": "r²SCAN", "starting_structure": "a measured one from the Crystallography Open Database"}, "ground_state": {"method": "r²SCAN", "program": "our DFT code", "energy_above_hull_meV_per_atom": 0, "magnetic_order": "none"}, "notes_on_the_results": {"notes": ["Charges from +1 to −1 were calculated, in a supercell of 112 atoms whose images lie 12.5 Å apart. There, at one mean-value k-point, away from Γ, VASP relaxed 13 defect structures with PBEsol, and then, with r²SCAN, the best at each charge that the defect held. A relaxation stops, often at its first step in the second functional, once it is predicted to gain under 4 meV more in the first or 8 meV in the second, and that gain is counted. One that runs out of steps may have up to 50 meV left. The size correction (after Kumagai and Oba) uses a static permittivity of 5.9 to 7.4 by axis. Of three sites it is on the one that is lowest at a charge of −1, by 0.01 and 0.09 eV in PBEsol. Its other charges were started only there, and on another site its levels may differ. Of the four sites that O has, only three were calculated.", "VASP then ran HSE06 on three of the defect's structures and on the perfect cell, with the atoms held. Those are the states that were stable in r²SCAN or might become so, and the hybrid hasn't tested any other charge. The valence-band top is the perfect cell's highest level, moved by r²SCAN's step from its k-point to the true top, and the gap of 3.6 eV is HSE06's by our DFT code.", "A charge of +1 isn't counted, since its last carriers may belong to the host, and stay near the defect only in so small a cell. But it may be a real state of the defect.", "As the Fermi level rises through the gap, the defect's charge seems to go from +1 to 0, then −1. (+1/0) isn't settled, and came out 0.15 eV above the valence-band top and 3.44 eV below the conduction-band bottom. (0/−1) lies 2.00 eV above the valence-band top and 1.60 eV below the conduction-band bottom.", "Counting from the valence-band top, the study from r²SCAN's energies, in the same gap, has (0/−1) at 2.03 eV.", "At a charge of −1, it has 1 P at 1.58 Å, 1 Zn at 1.89 Å and 1 Ag at 2.10 Å, where O had 1 P at 1.55 Å, 1 Zn at 1.95 Å and 1 Ag at 2.29 Å, and lies 0.3 Å off the site. At a charge of 0, with one unpaired electron and 71% of the atoms' spin on one N, it has 1 P at 1.64 Å, 1 Zn at 1.94 Å and 1 Ag at 2.11 Å, where O had 1 P at 1.55 Å, 1 Zn at 1.95 Å and 1 Ag at 2.29 Å. At a charge of +1, with two unpaired electrons and 43% of the atoms' spin on one N, it has 1 P at 1.65 Å, 1 Zn at 1.96 Å and 1 Ag at 2.11 Å, where O had 1 P at 1.55 Å, 1 Zn at 1.95 Å and 1 Ag at 2.29 Å.", "At a charge of +1, HSE06 leaves a force of 1.3 eV/Å, net of any in the perfect cell, on an atom, so that state might gain up to some tenths of an eV by relaxing.", "HSE06 often makes so wide a gap too narrow, by a few tenths of an eV or, in the widest, by over 2 eV, so levels may lie further from one edge or both than is given, and one just inside the true gap may be missed.", "The remaining notes are on the crystal's structure and ground state.", "An estimate puts this formula's other structure higher. It rests on a stored DFT result in our DFT code's r²SCAN+rVV10, shifted by a fit to the scale of our DFT code's r²SCAN. Only the shift depends on a structure that a learned potential relaxed."], "on_the_method": {"known_error": "Only two deep acceptors' levels were checked, which were 0.06 and 0.13 eV deeper than measured."}}, "run_times": {"this_property": ["Our DFT code, r²SCAN single point (28 atoms, 36 k-points): 16 s on 4 vCPUs (Intel Xeon Platinum 8488C).", "Our DFT code, HSE06 single point with band energies (28 atoms, 45 k-points, bands at 3 k-points): 7.2 min on 16 vCPUs (Intel Xeon).", "Our DFT code, r²SCAN single point with band energies (28 atoms, 72 k-points, bands at 4 k-points): 6 s on 16 vCPUs (AMD EPYC).", "Our DFT code, r²SCAN DFPT Γ-point phonons, permittivity and Born charges with their ground state (28 atoms, 54 k-points, further k-points of its own for the field's response): 3.5 min on 16 vCPUs (AMD EPYC).", "pydefect, finite-size charge corrections, 14 runs: 2 to 4 s each on 4 vCPUs, summing to 38 s.", "Its runs, timed or not, include those on the perfect crystal, and the semilocal search for the defect's structures."]}}